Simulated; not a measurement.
{"property": "core-level binding energies and their shifts (XPS)", "surface": "α-cristobalite SiO₂(101) with 4.9 single silanols per nm²", "species": "What this step leaves on the surface.", "notation": "A star marks what is bound to the surface. The atoms before a grafted atom count the surface's hydrogens that its ligands have taken, and it may be bonded to more. Cp is cyclopentadienyl.", "molecules": ["YCp₃, tris(cyclopentadienyl)yttrium", "H₂O, water", "HfCl₄, hafnium tetrachloride", "HCl, hydrogen chloride"], "structure_from": "r²SCAN+rVV10 in our DFT code relaxed it, after a search with a learned potential. Nothing here shows that the step occurs, and the product may have lower forms.", "series": ["Core levels after a step on α-cristobalite SiO₂(101) with 4.9 single silanols per nm²: first YCp₃ binds at O–H and loses Cp as CpH; then H₂O replaces the grafted group's Cp with OH, releasing CpH (twice); and in this step MCl₄ binds at the grafted group's O–H and loses Cl as HCl, changing the central atom M", "Core levels after a step on α-cristobalite SiO₂(101) with 4.9 single silanols per nm²: first YCp₃ binds at O–H and loses Cp as CpH; then H₂O replaces the grafted group's Cp with OH, releasing CpH (twice); and in this step HfL₄ binds at the grafted group's O–H and loses L as HL, changing the ligand L", "Core levels after a step on α-cristobalite SiO₂(101) with 4.9 single silanols per nm², at a grafted M–OH: HfCl₄ binds at O–H and loses Cl as HCl, changing the hydroxide or amide that is grafted beneath"], "slab": "The slab was cut from the bulk crystal, with two sheets of tetrahedra. Its lowest layers are held at the bulk's places, and their cut bonds are capped with H. Its top was annealed with the learned potential PET-MAD-S 1.6, and r²SCAN+rVV10 then chose among several forms. Here its cell has 66 O, 32 Si, 16 H, Y, Hf and 3 Cl in all, on 1.63 nm², which makes 0.61 of the added species per nm².", "definition": "A binding energy is the energy that takes one electron out of that atom's core shell, with the other electrons relaxed and the nuclei held, as in the main line of an X-ray photoelectron spectrum (XPS). It counts from the clean face's vacuum level, with the substrate's own lines held where they are on the clean face, as spectra are aligned in practice. A measured spectrum counts from the sample's Fermi level, and so lies several eV lower, so it's the distances between the lines here, the substrate's included, that compare with one. A shift is this line less the other, so that a positive one is a higher binding energy. Its initial-state part is the change in the depth of the shell's Kohn–Sham level without a hole, and its final-state part is the rest, which is negative where the hole is better screened. Satellites, multiplets and vibrations are left out.", "method": "Plane-wave PAW DFT in VASP 6.6.1, in r²SCAN, HSE06 and PBEsol, all on that one structure, with a cutoff of 450 eV, real-space projectors, Gaussian smearing of 0.05 eV, the Γ point, and the Coulomb kernel cut off across the vacuum. The PAW files are O, Si_GW, H, Y_sv, Hf_sv_GW and Cl_GW. Each energy is the difference of two self-consistent total energies, with and without the hole (ΔSCF). The hole is spherical and has no spin, and the rest of the core is frozen. The runs have no spin. The electron leaves the slab. Our own classical correction turns the thin slab, with a hole in every cell, into a thick solid with one hole. It treats the hole as a charge in a layered dielectric (after Komsa and Pasquarello, Phys. Rev. Lett. 110, 095505, 2013), whose permittivity is the slab's own answer to a field in r²SCAN. With a hole the bands' fillings are held, with few or no empty bands, so VASP's warnings of too few bands and of their order are expected. The energy is minimised until a step gains under 3 meV, or for at most 16 steps (twice, if those still gain over 30), in PBEsol from the ground state's orbitals, and then in each other functional from the last one's. That aims at the state which grows out of the ground state, though where the hole pulls an empty level down, electrons can drift into it. Charges are Bader's, from critic2, and count the hole's own. They're only a rough guide to a shift, since a hole makes its atom's basin swell, and the border between two atoms of one element moves easily. So a species' gain of Bader electrons overstates what the hole draws from the slab, most of all where its atom is bonded to the surface. A bond here is a distance within about 0.4 Å of the sum of two covalent radii.", "scale": "The calculation gives only differences, so each functional is made to match one measured line of each element, which no shift depends on: Hf 4f7/2 at 14.2 eV from the Fermi level in hafnium (as given by the X-Ray Data Booklet), with HSE06 made to match r²SCAN on HfCl4 gas instead; Y 3d5/2 at 155.8 eV from the Fermi level in yttrium (as given by the X-Ray Data Booklet), with HSE06 made to match r²SCAN on YCp3 gas instead; Cl 2p3/2 at 207.39 eV in HCl gas (as given by Beach, 1985); O 1s at 539.9 eV in H2O gas (as given by Ozaki et al., 2016); Si 2p3/2 at 107.1 eV in SiH4 gas (our estimate from the 107.3 eV that Ozaki et al., 2016 give for Si 2p, which we take for the doublet's centre). ", "known_errors": "Our lab check was on OH, water and small molecules on oxides, half of them on TiO₂. r²SCAN missed 14 measured shifts between two lines of one element in one sample by 0.30 eV on average, or 11% of their mean size (HSE06 by 0.31 eV and PBEsol by 0.29 eV), and by 1.1 at most, and had the right sign in 14 of the 14 of 0.2 eV or more. It missed 4 distances between lines of unlike elements by 0.34 eV on average, or 0.16% (HSE06 by 0.26 eV and PBEsol by 0.53 eV), and by 0.5 at most. That met our own marks. It had no case like this one, with such a species on this sort of substrate, so these values' errors may be larger. A transition metal's own line in a compound is less sure: r²SCAN missed 6 measured shifts of Ti, Cr, Fe and Co between gases by 0.45 eV on average, or 18% (HSE06 by 0.30 eV). The scale of Hf and Y is set in a metallic crystal, and carries over to other materials less well. On such scales r²SCAN's binding energies of gases were off from measurements by -0.1 to +0.1 eV for Sn, -1.2 to -0.3 eV for Ti, -1.1 to -0.3 eV for Cr, +0.3 to +0.4 eV for Fe and +0.2 to +0.9 eV for Co (at most 0.3%), and no other element was tested. A distance between such a line and another element's has that error too, and shifts between like compounds should be surer. On the molecules by which we chose the PAW files, r²SCAN's shifts differed on average from those of all-electron PySCF, whose whole core relaxes, by 0.04 eV for Hf (2%; 3 molecules; 0.25 eV in the final-state part alone), 0.01 eV for Y (1%; 3 molecules; 0.03 eV in the final-state part alone), 0.09 eV for Cl (3%; 7 molecules; 0.03 eV in the final-state part alone), 0.03 eV for O (2%; 8 molecules; 0.05 eV in the final-state part alone) and 0.18 eV for Si (7%; 6 molecules; 0.11 eV in the final-state part alone). In tests on a few insulators and semiconductors, a line moved by 0.03 eV on average and 0.16 at most with the holes twice as far apart, at the same coverage (21 holes, in PBEsol); by 0.03 eV on average and 0.10 at most with a thicker slab (9 holes, in PBEsol); by 0.01 eV on average and 0.08 at most with a finer k-mesh (15 holes, in PBEsol); by 0.03 eV on average and 0.13 at most with a cutoff of 600 eV and exact projectors (9 holes, in r²SCAN). Between our thin slabs of one compound, the distance of the substrate's own lines from each other varies by up to about 0.4 eV (0.7 in SrTiO₃). No shift of a surface species from a free molecule was checked against measurements, and such a one also has the error of the face's vacuum level. The lines are for this coverage, and include the field of the species in the other cells. In three PBEsol tests outside metals, a quarter of the coverage moved a line by 0.14 to 0.37 eV, or 14 to 27% of the species' change to the vacuum level. A line also depends on its structure: bonds 0.02 Å shorter moved one molecule's Hf 4f by 0.22 eV.", "substrate": {"about": "Its own lines are of a hole on one atom near the clean slab's middle, which is only 4 Å under its outermost atoms, moved by their initial-state shifts to the mean of that element's atoms there.", "binding_energy_eV": {"Si 2p3/2": {"r²SCAN": 108.64, "HSE06": 108.69, "PBEsol": 108.4}, "O 1s": {"r²SCAN": 537.97, "HSE06": 537.95, "PBEsol": 537.94}}, "electronic_permittivity_in_the_slab's_middle_in_r²SCAN": 2.2, "change_of_the_vacuum_level_from_the_clean_face's_in_r²SCAN_eV": -0.11}, "lines": [{"line": "Hf 4f7/2", "atom": "Hf1", "which_is": "Hf in Cl3H3HfO2Y, bonded to O and 3 Cl, and to O of the surface", "atoms_like_it_with_itself": 1, "bond_lengths_ang": {"O": [2.1], "Cl": [2.31, 2.37, 2.39], "surface O": [2.05]}, "height_over_the_clean_face's_outermost_heavy_atom_ang": 2.1, "binding_energy_eV": {"r²SCAN": 23.37, "HSE06": 23.4, "PBEsol": 22.93}, "shifts": [{"from": "free HfCl4's Hf bonded to 4 Cl", "eV": {"r²SCAN": -0.9, "HSE06": -0.87, "PBEsol": -0.96}, "initial-state_part_in_r²SCAN_eV": -0.3, "final-state_part_in_r²SCAN_eV": -0.6}], "in_r²SCAN": {"bader_charge_without_and_with_the_hole_e": [2.48, 2.52], "species'_gain_of_bader_electrons_with_the_hole": 0.21, "correction_for_the_hole's_images_already_included_eV": 2.28}}, {"line": "Y 3d5/2", "atom": "Y2", "which_is": "Y in Cl3H3HfO2Y, bonded to 2 O, and to 4 O of the surface", "atoms_like_it_with_itself": 1, "bond_lengths_ang": {"O": [2.26, 2.41], "surface O": [2.07, 2.13, 2.46, 2.49]}, "height_over_the_clean_face's_outermost_heavy_atom_ang": 0.6, "binding_energy_eV": {"r²SCAN": 163.87, "HSE06": 164.07, "PBEsol": 163.63}, "shifts": [{"from": "free YCp3's Y bonded to 15 C", "eV": {"r²SCAN": 1.2, "HSE06": 1.4, "PBEsol": 1.09}, "initial-state_part_in_r²SCAN_eV": 0.73, "final-state_part_in_r²SCAN_eV": 0.47}], "in_r²SCAN": {"bader_charge_without_and_with_the_hole_e": [2.28, 2.63], "species'_gain_of_bader_electrons_with_the_hole": 0.45, "correction_for_the_hole's_images_already_included_eV": 2.12}}, {"line": "Cl 2p3/2", "atom": "Cl3", "which_is": "Cl in Cl3H3HfO2Y, bonded to Hf", "atoms_like_it_with_itself": 2, "bond_lengths_ang": {"Hf": [2.37]}, "height_over_the_clean_face's_outermost_heavy_atom_ang": 4.0, "binding_energy_eV": {"r²SCAN": 204.77, "HSE06": 204.81, "PBEsol": 204.77}, "shifts": [{"from": "free HfCl4's Cl bonded to Hf", "eV": {"r²SCAN": -1.36, "HSE06": -1.33, "PBEsol": -1.37}, "initial-state_part_in_r²SCAN_eV": -0.8, "final-state_part_in_r²SCAN_eV": -0.56}], "in_r²SCAN": {"bader_charge_without_and_with_the_hole_e": [-0.65, 0.09], "species'_gain_of_bader_electrons_with_the_hole": 0.14, "range_of_the_like_atoms'_initial-state_shifts_from_this_one_eV": [0.0, 0.1], "correction_for_the_hole's_images_already_included_eV": 2.39}}, {"line": "Cl 2p3/2", "atom": "Cl4", "which_is": "Cl in Cl3H3HfO2Y, bonded to Hf", "atoms_like_it_with_itself": 1, "bond_lengths_ang": {"Hf": [2.31]}, "height_over_the_clean_face's_outermost_heavy_atom_ang": 2.7, "binding_energy_eV": {"r²SCAN": 205.21, "HSE06": 205.25, "PBEsol": 205.18}, "shifts": [{"from": "free HfCl4's Cl bonded to Hf", "eV": {"r²SCAN": -0.92, "HSE06": -0.9, "PBEsol": -0.96}, "initial-state_part_in_r²SCAN_eV": -0.31, "final-state_part_in_r²SCAN_eV": -0.61}], "in_r²SCAN": {"bader_charge_without_and_with_the_hole_e": [-0.58, 0.12], "species'_gain_of_bader_electrons_with_the_hole": 0.12, "correction_for_the_hole's_images_already_included_eV": 2.31}}, {"line": "O 1s", "atom": "O5", "which_is": "O in Cl3H3HfO2Y, bonded to 2 H and Y", "atoms_like_it_with_itself": 1, "bond_lengths_ang": {"H": [0.96, 0.97], "Y": [2.41]}, "height_over_the_clean_face's_outermost_heavy_atom_ang": 1.9, "binding_energy_eV": {"r²SCAN": 540.53, "HSE06": 540.56, "PBEsol": 540.41}, "shifts": [{"from": "the substrate's own line", "eV": {"r²SCAN": 2.56, "HSE06": 2.61, "PBEsol": 2.46}, "initial-state_part_in_r²SCAN_eV": 1.42, "final-state_part_in_r²SCAN_eV": 1.14}, {"from": "free H2O's O bonded to 2 H", "eV": {"r²SCAN": 0.63, "HSE06": 0.66, "PBEsol": 0.51}, "initial-state_part_in_r²SCAN_eV": 2.01, "final-state_part_in_r²SCAN_eV": -1.38}], "in_r²SCAN": {"bader_charge_without_and_with_the_hole_e": [-1.27, null], "species'_gain_of_bader_electrons_with_the_hole": 0.13, "correction_for_the_hole's_images_already_included_eV": 2.21}}, {"line": "O 1s", "atom": "O6", "which_is": "O in Cl3H3HfO2Y, bonded to H, Hf and Y", "atoms_like_it_with_itself": 1, "bond_lengths_ang": {"H": [0.96], "Hf": [2.1], "Y": [2.26]}, "height_over_the_clean_face's_outermost_heavy_atom_ang": 2.4, "binding_energy_eV": {"r²SCAN": 538.35, "HSE06": 538.38, "PBEsol": 538.3}, "shifts": [{"from": "the substrate's own line", "eV": {"r²SCAN": 0.38, "HSE06": 0.43, "PBEsol": 0.36}, "initial-state_part_in_r²SCAN_eV": 0.48, "final-state_part_in_r²SCAN_eV": -0.1}, {"from": "free H2O's O bonded to 2 H", "eV": {"r²SCAN": -1.55, "HSE06": -1.52, "PBEsol": -1.6}, "initial-state_part_in_r²SCAN_eV": 1.06, "final-state_part_in_r²SCAN_eV": -2.61}], "in_r²SCAN": {"bader_charge_without_and_with_the_hole_e": [-1.36, -0.85], "species'_gain_of_bader_electrons_with_the_hole": 0.16, "correction_for_the_hole's_images_already_included_eV": 2.29}}, {"line": "O 1s", "atom": "O7", "which_is": "surface O bonded to Si, and to Hf and Y of the species", "atoms_like_it_with_itself": 1, "bond_lengths_ang": {"Si": [1.62], "species Hf": [2.05], "species Y": [2.46]}, "height_over_the_clean_face's_outermost_heavy_atom_ang": 0.2, "binding_energy_eV": {"r²SCAN": 537.68, "HSE06": 537.7, "PBEsol": 537.68}, "shifts": [{"from": "the substrate's own line", "eV": {"r²SCAN": -0.3, "HSE06": -0.25, "PBEsol": -0.26}, "initial-state_part_in_r²SCAN_eV": 0.33, "final-state_part_in_r²SCAN_eV": -0.63}], "in_r²SCAN": {"bader_charge_without_and_with_the_hole_e": [-1.49, -0.86], "correction_for_the_hole's_images_already_included_eV": 2.14}}, {"line": "O 1s", "atom": "O8", "which_is": "surface O bonded to 2 Si, and to Y of the species", "atoms_like_it_with_itself": 1, "bond_lengths_ang": {"Si": [1.66, 1.66], "species Y": [2.49]}, "height_over_the_clean_face's_outermost_heavy_atom_ang": -1.7, "binding_energy_eV": {"r²SCAN": 538.61, "HSE06": 538.61, "PBEsol": 538.56}, "shifts": [{"from": "the substrate's own line", "eV": {"r²SCAN": 0.64, "HSE06": 0.66, "PBEsol": 0.62}, "initial-state_part_in_r²SCAN_eV": 0.89, "final-state_part_in_r²SCAN_eV": -0.25}], "in_r²SCAN": {"bader_charge_without_and_with_the_hole_e": [-1.63, -0.93], "correction_for_the_hole's_images_already_included_eV": 2.0}}, {"line": "O 1s", "atom": "O9", "which_is": "surface O bonded to Si, and to Y of the species", "atoms_like_it_with_itself": 2, "bond_lengths_ang": {"Si": [1.59], "species Y": [2.13]}, "height_over_the_clean_face's_outermost_heavy_atom_ang": 0.0, "binding_energy_eV": {"r²SCAN": 536.38, "HSE06": 536.37, "PBEsol": 536.46}, "shifts": [{"from": "the substrate's own line", "eV": {"r²SCAN": -1.59, "HSE06": -1.58, "PBEsol": -1.48}, "initial-state_part_in_r²SCAN_eV": -1.14, "final-state_part_in_r²SCAN_eV": -0.45}], "in_r²SCAN": {"bader_charge_without_and_with_the_hole_e": [-1.53, -0.85], "correction_for_the_hole's_images_already_included_eV": 2.07}}], "agreement_of_the_functionals": {"shifts_whose_sign_they_agree_on": 11, "shifts_whose_sign_they_disagree_on": 0, "their_mean_span": "0.10 eV, or 9% of the shifts' mean size"}, "clean_face's_top_atoms'_binding_energies_in_r²SCAN_eV": ["O bonded to H and Si, 0.3 Å deep: 538.52", "O bonded to 2 Si, 1.3 Å deep: 538.13", "O bonded to 2 Si, 1.9 Å deep: 538.04", "O bonded to 2 Si, 2.9 Å deep: 537.98"], "structure": {"about": "In Å, with z along the outward normal. The atoms with lines are numbered, and the rest of the species and the slab's nearest atoms follow.", "cell_ang": [[12.857, 0.0, 0.0], [-2.052, 12.692, 0.0], [0.0, 0.0, 23.0]], "atoms": ["Hf1 0.00 0.00 0.00", "Y2 -3.18 0.97 -1.51", "Cl3 0.58 1.27 1.91", "Cl4 -0.12 -2.21 0.64", "O5 -5.18 1.08 -0.18", "O6 -1.93 0.74 0.37", "O7 -0.88 0.15 -1.85", "O8 -2.08 1.22 -3.73", "O9 -4.18 2.77 -2.05", "H -5.59 1.82 -0.66", "H -5.77 0.33 -0.33", "H -2.09 1.04 1.27", "Cl 2.17 0.26 -0.98", "Si -4.23 3.60 -3.41", "Si -0.61 0.54 -3.40", "Si -3.17 1.28 -4.98", "O -4.21 -0.58 -2.42", "O -4.09 2.56 -4.68", "O 0.56 1.63 -3.44", "O -3.02 4.68 -3.41", "O -3.97 -0.11 -5.00", "O -0.37 -0.66 -4.45", "O -2.39 1.50 -6.37", "O -5.62 4.40 -3.71", "H 4.10 2.13 -1.64", "H 0.31 -3.66 -1.96", "O 4.72 2.51 -2.26", "Si -4.44 -1.21 -3.86", "O -0.57 -3.77 -2.34", "O 3.12 1.52 -4.17", "O 1.82 -1.88 -3.83"]}, "run_times": ["the ground state of a slab in VASP, in PBEsol and then r²SCAN and then HSE06, with its answer to a field (119 atoms): 765 s on 16 vCPUs (AMD EPYC).", "a core hole of a slab in VASP, in PBEsol and then r²SCAN and then HSE06, 9 runs (119 atoms): 526 to 1,657 s each on 16 vCPUs (AMD EPYC, Intel Xeon)."]}